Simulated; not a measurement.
{"film": "amorphous SnO₂", "defect": "one added H", "series": "Added H atoms in amorphous SnO₂, from site to site", "method": "Plane-wave PAW DFT in our DFT code, at the one k-point (¼, ¼, ¼) and at the film's own fixed lattice. r²SCAN found the structures, with the middle of a smooth cutoff at 330 eV in the searches and then at 540 eV. HSE06, DD-PBE0 and HISS are single points at those structures, at 510 eV. DD-PBE0 has 1/ε∞ = 0.259 of exact exchange, by the film's calculated ε∞, and HISS is a double range-separated hybrid. An even number of electrons was relaxed without spin, and then tested for a lower magnetic state in r²SCAN, but in the hybrids only at saddles with a narrow gap. \"HSE06, relaxed\" is no single point, but has each structure converged again in HSE06. At each charge DFT relaxed starting structures about the site, and for a full shell that stayed there a learned potential proposed more. The lowest form at the site was taken, which needn't be the lowest in the cell. Where hops were searched, it then settled, step by step, into any lower minimum that it reaches with its electrons kept, either over less than 0.2 eV or, if that minimum is no hop away, by a way no higher than its lowest hop. Values are for the settled form unless they say otherwise. H was searched throughout one sphere, of radius 3.5 Å about an O, so its forms lie at different places. At +1 it's a hydroxyl. At −1 it was searched as H⁻ on metal, and separately as a hydroxyl beside two electrons that metals trap within 4.2 Å of the H, and a level takes the lower of those in each method unless it says otherwise. That second search mostly began by drawing two metals together as the O between them made way, or by making room for a lone pair on any Sn, Sb or Ge. It had no learned potential, hops or settling, so how fast its form arises is unknown, and charge 0 wasn't started from it. A hop moves an O or H by over 1.5 Å to another site, or changes what an H is bonded to. It keeps any trapped electrons at every minimum and saddle on its way, and in r²SCAN has a barrier back of at least 0.15 eV. Its barrier is r²SCAN's highest saddle over the start, with no zero-point energy or correction for images. Where it has several, those within 0.1 eV of that one were tested too, and some lower ones, as where its prefactor is large. Its rate adds the waiting time over any of them that lengthens the wait by a quarter or more in some method. An untested one may still be the slowest. A rate is along that one way, and counts no time in any minimum but the start. A hop's end may fall further. A single hop may be undone, so these aren't the activation energies of diffusion. Climbing-image nudged elastic bands (NEBs) ran towards the likeliest neighbouring minima. A saddle was sought at each hump, and any that converged was relaxed down both sides, until saddles, or NEBs with no hump, joined the two ends, or a few rounds had run. The lowest hops found are given, with each sort of end in turn. Rates are from harmonic transition-state theory with quantum modes and no thermal expansion, times Skodje and Truhlar's tunnelling factor for a parabolic barrier. A prefactor is one saddle's rate divided by exp(−barrier/kT), so it includes the zero-point energy, which the barrier leaves out. Every method's rate has r²SCAN's prefactor, in which any other mode within 15 cm⁻¹ of zero counts as 15. The modes are the whole cell's, at the lower cutoff. Structures and charges are r²SCAN's. A metal counts as bonded to O and to H within 2.6 and 2.35 Å for Sn. A bond to O is broken or made if it passes that by 0.15 Å on both sides. Coordinates are in Å from the O, the vacant site, the H or the middle of two H.", "film's_making": "The film is modelled by 6 cubic and periodic cells of 156 atoms, with no surface and no hydrogen of their own. They're fully oxidised (Sn at +4), so no cation dopes them, and they have no carriers. A learned potential cooled each from a melt, at 30 K/ps from 1,900 to 700 K, at no pressure. r²SCAN relaxed the cells to zero pressure, though a cube keeps a shear stress, mostly of 1 to 2 GPa, and aged them: it put a vacancy (neutral, and +2) or a proton at each O, or a hydride beside each metal atom, relaxed, undid that and relaxed again, and kept forms that were over 0.04 eV lower with no O–O or metal–metal bond. A wider search can still find lower ones. A sputtered or ALD film isn't made so, and its structure may differ.", "known_errors": "A random sample of defects was repeated, across some tens of amorphous oxides of In or Sn with various other cations. At the same structures, 55 r²SCAN barriers differed in VASP by 0.04 eV (root mean square; 5% of their mean). Against the RPA at the same structures, 227 barriers differed by 14% of their mean in r²SCAN, 8% in HSE06, 7% in DD-PBE0 and 18% in HISS (root mean squares). On average r²SCAN's were 7% lower, and HISS's 7% higher. The following tests are of the same methods in amorphous In–Ga–Zn oxides, and not in this film. At 34 sites r²SCAN's search was repeated with twice the effort and another seed. Of their 50 lowest barriers, 37 stayed within 0.05 eV. The rest moved by a median of 24%, and three several-fold, mostly as the defect began in another form. At the full cutoff and with opposite finite differences, 12 hops' r²SCAN prefactors moved by 0.08 of a decade (root mean square; 20%), but the harmonic approximation itself wasn't tested. Converged again in cells eight times as large, in r²SCAN at the lower cutoff, 61 barriers moved by 0.10 eV (root mean square; 12% of their mean), and most where the defect rearranges the film widely. Nine more had saddles whose filled level lay over r²SCAN's conduction edge or within 0.3 eV of it, and at least four of those ionised. Even with their electrons kept at the defect, the nine fell by 25% on average (17% in HSE06 at those structures), and two by over 75%. ", "lab_check": "Nothing that this method gives for defects in this film has been checked against measurements. Against six measured amorphous oxides with Sn or Mg, HSE06's gaps were on average 31% too narrow, and HISS's and DD-PBE0's 12 and 15% off (root mean squares). What follows is of the same method in oxides of In, Ga and Zn alone. We found no measurement of single hops in a film, or of H⁻'s, so only H⁺'s long-range diffusion was tested. For H⁺ in crystalline In₂O₃, HSE06's diffusivity at 450 °C was 6 times the measured one, within our bar of 30 times, but its activation energy was 44% (0.21 eV) too high, which misses our bar of 25%. In amorphous InGaZnO₄, HSE06's diffusivity (a geometric mean of eight cells) was off from four measured ones by a factor of 12 (from the logarithms' root mean square), within the bar of 30, being about 12 times too low at 100 °C and 19 times too high at 400. Its activation energy was 54% (0.44 eV) over the slope through those four, which misses the bar of 25%, and the other methods' were 46 to 68% over. The search was widened after the first comparison, in which HSE06 had a factor of 14 and 61%. The four are from one study, by way of a later paper's figure, of films rich in H whose ratio we took to be 1:1:1, and don't lie on one line: deuterium's slope up to 200 °C is 0.89 eV, and H's from 300 °C is 1.29. In crystalline ZnO, where we set no bar as measured slopes disagree, HSE06's diffusivity at 300 °C was about 85 times two measured ones, which traps may lower. Models of films' anneals and transistors' drift that were built on like calculations have missed their tests against measurements.", "cell": {"atoms": "Sn52 O104", "side_Å": 12.68, "film's_density_g/cm³": 6.41}, "site": "cell 1, site 103, an O that was chosen at random, apart from its cell's others", "charges": [{"charge": "+1", "start": {"hydrogen_is": "a hydroxyl", "hydrogen": [{"nearest_O_Å": 1.065, "next_O_Å": 1.35, "between_those_O_Å": 2.42, "nearest_O's_metals": "Sn at 1.99 Å (6 O), Sn at 2.06 Å (6 O)", "Bader_charge_e": 0.65}]}, "search": "15 relaxations at neighbouring places, 26 NEBs and 26 saddles, after pooling with another search in this cell", "hops": [{"hop": "the proton moves to another O", "saddles_on_the_way": 2, "H_moves_Å": [4.07], "film's_change": {"furthest_move": "O by 0.33 Å"}, "saddle": {"its_unstable_mode_moves_most": "H", "hydrogen": [{"nearest_O_Å": 1.213, "next_O_Å": 1.25, "between_those_O_Å": 2.3, "nearest_O's_metals": "Sn at 1.97 Å (5 O), Sn at 2.11 Å (6 O)", "Bader_charge_e": 0.61}], "atoms_within_3.5_Å_of_the_moving_H_xyz": "H 0.00 0.00 0.00; O 0.65 -0.67 0.78; O -0.59 -0.13 -1.09; Sn 0.29 -1.92 -0.88; O -0.83 2.07 0.12; Sn -2.20 1.04 -0.98; Sn 0.58 -0.20 2.70; O 2.56 0.86 -0.58; O -2.86 -0.02 0.71; O -1.06 -2.88 0.37; O 1.43 -1.56 -2.48; O 0.87 1.74 2.71; O -1.36 -0.89 2.97; Sn -2.43 -1.85 1.47; Sn 1.99 2.73 -0.57", "imaginary_wavenumber_cm⁻¹": 1090}, "end": {"hydrogen_is": "a hydroxyl", "hydrogen": [{"nearest_O_Å": 1.033, "next_O_Å": 1.47, "between_those_O_Å": 2.49, "nearest_O's_metals": "Sn at 2.03 Å (5 O), Sn at 2.11 Å (6 O)", "Bader_charge_e": 0.65}]}, "end_over_the_start_eV": {"r²SCAN": 0.51, "HSE06": 0.52, "DD-PBE0": 0.52, "HISS": 0.54}, "barrier_eV": {"r²SCAN": 1.1, "HSE06": 1.12, "DD-PBE0": 1.13, "HISS": 1.22, "HSE06, relaxed": 1.12}, "barrier's_range_across_methods": {"eV": 0.11, "percent_of_their_mean": 10}, "zero-point_change_eV": -0.07, "rates": {"100 °C": {"prefactor_THz": 62.0, "log10_of_the_rate_per_second": {"r²SCAN": -1.1, "HSE06": -1.4, "DD-PBE0": -1.5, "HISS": -2.6, "HSE06, relaxed": -1.3}, "range_in_decades": 1.5, "H's_rate_over_D's": 3.4}, "250 °C": {"prefactor_THz": 25.0, "log10_of_the_rate_per_second": {"r²SCAN": 2.8, "HSE06": 2.6, "DD-PBE0": 2.5, "HISS": 1.7, "HSE06, relaxed": 2.6}, "range_in_decades": 1.1, "H's_rate_over_D's": 2.2}, "400 °C": {"prefactor_THz": 17.0, "log10_of_the_rate_per_second": {"r²SCAN": 5.0, "HSE06": 4.8, "DD-PBE0": 4.8, "HISS": 4.1, "HSE06, relaxed": 4.9}, "range_in_decades": 0.8, "H's_rate_over_D's": 1.8}}, "notes": ["At the end, relaxing in HSE06 led to another structure, with a move of 1.2 Å, so that has no value."]}, {"hop": "the proton moves to another O", "saddles_on_the_way": 1, "H_moves_Å": [2.55], "film's_change": {"furthest_move": "O by 1.00 Å", "move_over_0.5_Å": "1 O", "bonds_made": "1 Sn–O"}, "saddle": {"its_unstable_mode_moves_most": "H", "hydrogen": [{"nearest_O_Å": 1.218, "next_O_Å": 1.25, "between_those_O_Å": 2.33, "nearest_O's_metals": "Sn at 2.13 Å (6 O), Sn at 2.19 Å (6 O), Sn at 2.41 Å (6 O)", "Bader_charge_e": 0.62}], "atoms_within_3.5_Å_of_the_moving_H_xyz": "H 0.00 0.00 0.00; O -0.87 0.70 -0.48; O 1.01 0.07 0.74; Sn 0.27 2.00 0.87; O 1.39 -0.41 -1.88; Sn -0.09 0.44 -2.74; O -0.47 1.01 2.55; O -2.35 -1.58 -0.28; Sn -2.99 0.59 -0.32; Sn 2.80 -0.89 0.98; Sn 0.13 -0.86 3.09; O -1.65 -1.44 2.39; O 1.54 -2.02 2.22", "imaginary_wavenumber_cm⁻¹": 1216}, "end": {"hydrogen_is": "a hydroxyl", "hydrogen": [{"nearest_O_Å": 0.978, "next_O_Å": 2.0, "between_those_O_Å": 2.61, "nearest_O's_metals": "Sn at 2.16 Å (6 O), Sn at 2.18 Å (6 O)", "Bader_charge_e": 0.62}]}, "end_over_the_start_eV": {"r²SCAN": 0.7, "HSE06": 0.67, "DD-PBE0": 0.67, "HISS": 0.65, "HSE06, relaxed": 0.64}, "barrier_eV": {"r²SCAN": 1.23, "HSE06": 1.27, "DD-PBE0": 1.28, "HISS": 1.37, "HSE06, relaxed": 1.26}, "barrier's_range_across_methods": {"eV": 0.14, "percent_of_their_mean": 11}, "zero-point_change_eV": -0.08, "rates": {"100 °C": {"prefactor_THz": 550.0, "log10_of_the_rate_per_second": {"r²SCAN": -1.9, "HSE06": -2.4, "DD-PBE0": -2.5, "HISS": -3.8, "HSE06, relaxed": -2.3}, "range_in_decades": 1.9, "H's_rate_over_D's": 4.1}, "250 °C": {"prefactor_THz": 180.0, "log10_of_the_rate_per_second": {"r²SCAN": 2.4, "HSE06": 2.1, "DD-PBE0": 2.0, "HISS": 1.0, "HSE06, relaxed": 2.1}, "range_in_decades": 1.4, "H's_rate_over_D's": 2.3}, "400 °C": {"prefactor_THz": 120.0, "log10_of_the_rate_per_second": {"r²SCAN": 4.8, "HSE06": 4.6, "DD-PBE0": 4.5, "HISS": 3.8, "HSE06, relaxed": 4.6}, "range_in_decades": 1.1, "H's_rate_over_D's": 1.9}}}, {"hop": "the proton moves to another O", "saddles_on_the_way": 1, "at_the_highest": "a rearrangement on the way", "H_moves_Å": [4.08], "film's_change": {"furthest_move": "O by 1.00 Å", "move_over_0.5_Å": "5 O and 1 Sn", "bonds_broken": "2 Sn–O", "bonds_made": "2 Sn–O"}, "saddle": {"its_unstable_mode_moves_most": "Sn", "hydrogen": [{"nearest_O_Å": 0.991, "next_O_Å": 1.72, "between_those_O_Å": 2.55, "nearest_O's_metals": "Sn at 1.98 Å (5 O), Sn at 2.08 Å (6 O)", "Bader_charge_e": 0.6}], "moving_O's_metals": "Sn at 1.93 Å (5 O), Sn at 1.98 Å (6 O)", "atoms_within_3.5_Å_of_the_moving_O_xyz": "O 0.00 0.00 0.00; Sn 0.92 -1.44 0.90; Sn 0.92 1.71 0.41; O 2.67 0.25 0.44; O 0.55 2.41 -1.40; O 0.06 -1.15 2.70; O 1.84 -1.76 -1.63; O 1.08 1.52 2.47; O -0.76 2.84 1.05; O 0.16 -3.16 0.18; O -1.92 0.67 2.52; O -2.42 -2.03 0.93; O -0.61 0.38 -3.31", "imaginary_wavenumber_cm⁻¹": 37}, "end": {"hydrogen_is": "a hydroxyl", "hydrogen": [{"nearest_O_Å": 0.984, "next_O_Å": 1.9, "between_those_O_Å": 2.77, "nearest_O's_metals": "Sn at 2.08 Å (7 O), Sn at 2.08 Å (6 O)", "Bader_charge_e": 0.63}]}, "end_over_the_start_eV": {"r²SCAN": 0.35, "HSE06": 0.4, "DD-PBE0": 0.4, "HISS": 0.49, "HSE06, relaxed": 0.4}, "barrier_eV": {"r²SCAN": 1.27, "HSE06": 1.35, "DD-PBE0": 1.35, "HISS": 1.49, "HSE06, relaxed": 1.34}, "barrier's_range_across_methods": {"eV": 0.22, "percent_of_their_mean": 16}, "zero-point_change_eV": 0.03, "rates": {"100 °C": {"prefactor_THz": 1.3, "log10_of_the_rate_per_second": {"r²SCAN": -5.0, "HSE06": -6.1, "DD-PBE0": -6.1, "HISS": -8.0, "HSE06, relaxed": -5.9}, "range_in_decades": 3.0, "H's_rate_over_D's": 0.6}, "250 °C": {"prefactor_THz": 2.0, "log10_of_the_rate_per_second": {"r²SCAN": 0.1, "HSE06": -0.7, "DD-PBE0": -0.7, "HISS": -2.1, "HSE06, relaxed": -0.6}, "range_in_decades": 2.1, "H's_rate_over_D's": 0.7}, "400 °C": {"prefactor_THz": 2.6, "log10_of_the_rate_per_second": {"r²SCAN": 2.9, "HSE06": 2.3, "DD-PBE0": 2.3, "HISS": 1.3, "HSE06, relaxed": 2.4}, "range_in_decades": 1.7, "H's_rate_over_D's": 0.7}}}, {"hop": "the proton moves to another O", "saddles_on_the_way": 2, "H_moves_Å": [3.91], "film's_change": {"furthest_move": "O by 0.49 Å"}, "saddle": {"its_unstable_mode_moves_most": "H", "hydrogen": [{"nearest_O_Å": 1.117, "next_O_Å": 1.36, "between_those_O_Å": 2.3, "nearest_O's_metals": "Sn at 1.97 Å (5 O), Sn at 2.15 Å (6 O)", "Bader_charge_e": 0.63}], "atoms_within_3.5_Å_of_the_moving_H_xyz": "H 0.00 0.00 0.00; O -0.47 0.99 0.20; O -0.23 -1.04 -0.85; Sn -1.97 -0.07 -0.92; O 1.53 -1.89 1.07; O -2.49 -1.04 0.84; Sn 0.82 -2.72 -0.56; Sn -0.99 2.48 1.39; O 2.98 -0.12 -0.49; Sn 2.47 1.76 -0.44; O 1.02 2.29 -1.92; O 1.29 0.67 2.82; Sn 1.05 -1.29 2.84; O -2.17 1.55 -2.23", "imaginary_wavenumber_cm⁻¹": 872}, "end": {"hydrogen_is": "a hydroxyl", "hydrogen": [{"nearest_O_Å": 0.988, "next_O_Å": 1.95, "between_those_O_Å": 2.91, "nearest_O's_metals": "Sn at 2.02 Å (5 O), Sn at 2.20 Å (6 O)", "Bader_charge_e": 0.63}]}, "end_over_the_start_eV": {"r²SCAN": 1.03, "HSE06": 1.09, "DD-PBE0": 1.09, "HISS": 1.14, "HSE06, relaxed": 1.07}, "barrier_eV": {"r²SCAN": 1.35, "HSE06": 1.35, "DD-PBE0": 1.36, "HISS": 1.39, "HSE06, relaxed": 1.36}, "barrier's_range_across_methods": {"eV": 0.04, "percent_of_their_mean": 3}, "zero-point_change_eV": -0.07, "rates": {"100 °C": {"prefactor_THz": 91.0, "log10_of_the_rate_per_second": {"r²SCAN": -4.3, "HSE06": -4.3, "DD-PBE0": -4.4, "HISS": -4.8, "HSE06, relaxed": -4.3}, "range_in_decades": 0.5, "H's_rate_over_D's": 2.7}, "250 °C": {"prefactor_THz": 47.0, "log10_of_the_rate_per_second": {"r²SCAN": 0.6, "HSE06": 0.6, "DD-PBE0": 0.6, "HISS": 0.3, "HSE06, relaxed": 0.6}, "range_in_decades": 0.3, "H's_rate_over_D's": 2.0}, "400 °C": {"prefactor_THz": 35.0, "log10_of_the_rate_per_second": {"r²SCAN": 3.4, "HSE06": 3.4, "DD-PBE0": 3.4, "HISS": 3.1, "HSE06, relaxed": 3.4}, "range_in_decades": 0.3, "H's_rate_over_D's": 1.7}}}]}, {"charge": "−1", "start": {"hydrogen_is": "H on metal", "hydrogen": [{"nearest_O_Å": 2.356, "its_metals": "Sn at 1.71 Å (5 O)", "Bader_charge_e": -0.32}]}, "search": "22 relaxations at neighbouring places, 11 NEBs and 16 saddles", "ionising": "It can give electrons to the conduction band, as it becomes a hydroxyl. In r²SCAN the lowest such way found has its top 0.52 eV over the start. That is only an upper bound, and has no rate, since the band lies well over its true edge at this k-point.", "hops": [{"hop": "from H on metal to a hydroxyl", "saddles_on_the_way": 1, "H_moves_Å": [2.84], "film's_change": {"furthest_move": "O by 0.77 Å", "move_over_0.5_Å": "3 O and 1 Sn", "bonds_broken": "1 Sn–O", "bonds_made": "1 Sn–O"}, "saddle": {"its_unstable_mode_moves_most": "H", "hydrogen": [{"nearest_O_Å": 1.896, "its_metals": "Sn at 1.68 Å (4 O)", "Bader_charge_e": -0.13}], "atoms_within_3.5_Å_of_the_moving_H_xyz": "H 0.00 0.00 0.00; Sn -1.48 -0.79 -0.08; O 0.66 0.94 1.51; O 1.26 2.11 -0.91; O -1.91 1.28 -1.27; O -0.87 -2.69 0.41; Sn 2.52 1.43 0.69; O -2.27 -1.19 1.80; O 1.59 -1.91 1.94; Sn -0.75 2.11 2.26; O -2.72 1.27 1.22; O -0.27 0.09 -3.28; Sn 1.08 -3.20 0.55; O 3.38 -0.36 0.51; Sn 1.43 1.38 -2.85; O -0.41 -2.50 -2.38; O 1.99 -2.61 -1.17; O -2.87 -1.51 -1.30", "imaginary_wavenumber_cm⁻¹": 387}, "end": {"hydrogen_is": "a hydroxyl", "hydrogen": [{"nearest_O_Å": 0.986, "next_O_Å": 1.77, "between_those_O_Å": 2.73, "nearest_O's_metals": "Sn at 2.08 Å (6 O), Sn at 2.24 Å (6 O)", "Bader_charge_e": 0.62}], "trapped_electrons": {"of_the_highest_filled_level": "Sn with 3 O has 35% (and gains 0.97 e)"}}, "end_over_the_start_eV": {"r²SCAN": -0.99, "HSE06": -1.08, "DD-PBE0": -1.06, "HISS": -0.94}, "barrier_eV": {"r²SCAN": 0.46, "HSE06": 0.42, "DD-PBE0": 0.42, "HISS": 0.42, "HSE06, relaxed": 0.37}, "barrier's_range_across_methods": {"eV": 0.08, "percent_of_their_mean": 20}, "zero-point_change_eV": -0.04, "rates": {"100 °C": {"prefactor_THz": 45.0, "log10_of_the_rate_per_second": {"r²SCAN": 7.5, "HSE06": 8.0, "DD-PBE0": 8.0, "HISS": 8.0, "HSE06, relaxed": 8.6}, "range_in_decades": 1.1, "H's_rate_over_D's": 1.6}, "250 °C": {"prefactor_THz": 37.0, "log10_of_the_rate_per_second": {"r²SCAN": 9.2, "HSE06": 9.5, "DD-PBE0": 9.5, "HISS": 9.5, "HSE06, relaxed": 10.0}, "range_in_decades": 0.8, "H's_rate_over_D's": 1.5}, "400 °C": {"prefactor_THz": 34.0, "log10_of_the_rate_per_second": {"r²SCAN": 10.1, "HSE06": 10.4, "DD-PBE0": 10.4, "HISS": 10.4, "HSE06, relaxed": 10.7}, "range_in_decades": 0.6, "H's_rate_over_D's": 1.4}}, "notes": ["At the end, in r²SCAN, the highest filled level lies over the conduction edge or within 0.3 eV of it, so in a larger cell the band may take its electrons.", "At the end, relaxing in HSE06 led to another structure, with a move of 0.5 Å, so that has no value."]}, {"hop": "H moves among the metals", "saddles_on_the_way": 2, "H_moves_Å": [3.2], "film's_change": {"furthest_move": "Sn by 0.50 Å", "bonds_made": "1 Sn–O"}, "saddle": {"its_unstable_mode_moves_most": "H", "hydrogen": [{"nearest_O_Å": 2.203, "its_metals": "Sn at 1.88 Å (5 O), Sn at 2.30 Å (6 O)", "Bader_charge_e": -0.4}], "atoms_within_3.5_Å_of_the_moving_H_xyz": "H 0.00 0.00 0.00; Sn 1.30 1.29 0.43; O -0.99 0.97 1.71; Sn -2.23 -0.12 0.55; O 1.79 0.44 -1.65; O 0.17 2.47 -0.80; O -1.49 -1.99 0.93; O 2.59 -0.16 0.86; O 1.25 -2.40 -0.83; Sn 0.31 -2.87 0.90; O 1.01 -1.78 2.36; O -1.09 0.38 -2.94; O -1.16 -2.25 -1.97; O -2.68 1.56 -0.81; Sn 0.59 1.71 -2.67; Sn 2.89 -1.23 -1.03", "imaginary_wavenumber_cm⁻¹": 138}, "end": {"hydrogen_is": "H on metal", "hydrogen": [{"nearest_O_Å": 1.965, "its_metals": "Sn at 1.68 Å (5 O)", "Bader_charge_e": -0.21}]}, "end_over_the_start_eV": {"r²SCAN": 0.39, "HSE06": 0.29, "DD-PBE0": 0.29, "HISS": 0.21, "HSE06, relaxed": 0.28}, "barrier_eV": {"r²SCAN": 0.73, "HSE06": 0.76, "DD-PBE0": 0.77, "HISS": 0.9, "HSE06, relaxed": 0.76}, "barrier's_range_across_methods": {"eV": 0.17, "percent_of_their_mean": 22}, "zero-point_change_eV": -0.05, "rates": {"100 °C": {"prefactor_THz": 14.0, "log10_of_the_rate_per_second": {"r²SCAN": 3.3, "HSE06": 2.9, "DD-PBE0": 2.8, "HISS": 1.0, "HSE06, relaxed": 2.8}, "range_in_decades": 2.3, "H's_rate_over_D's": 1.4}, "250 °C": {"prefactor_THz": 10.0, "log10_of_the_rate_per_second": {"r²SCAN": 6.0, "HSE06": 5.7, "DD-PBE0": 5.6, "HISS": 4.4, "HSE06, relaxed": 5.6}, "range_in_decades": 1.6, "H's_rate_over_D's": 1.3}, "400 °C": {"prefactor_THz": 8.4, "log10_of_the_rate_per_second": {"r²SCAN": 7.5, "HSE06": 7.3, "DD-PBE0": 7.2, "HISS": 6.2, "HSE06, relaxed": 7.2}, "range_in_decades": 1.3, "H's_rate_over_D's": 1.2}}}]}], "note_on_the_runs": "A run of rough relaxations has up to four, with the time of all and the steps of the longest.", "run_times": ["rough r²SCAN relaxations of a search, in our DFT code, 10 runs (157 atoms): 241 to 2,659 s each on 4 vCPUs (AMD EPYC, Intel Xeon).", "rough r²SCAN bands, with their saddles and descents, in our DFT code, 37 runs (157 atoms): 365 to 7,388 s each on 4 vCPUs (AMD EPYC, Intel Xeon).", "r²SCAN saddle search and single point, in our DFT code, 7 runs (157 atoms): 192 to 733 s each on 8 vCPUs (AMD EPYC, Intel Xeon).", "a rough r²SCAN saddle and its descents, in our DFT code (157 atoms): 393 s on 4 vCPUs (Intel Xeon).", "single points in HSE06, DD-PBE0, HISS, with the search for lower states, in our DFT code, 2 runs (157 atoms): 35 s each on one H100.", "HSE06 saddle search and single point, in our DFT code (157 atoms): 28 s on one H100.", "r²SCAN relaxation and single point, in our DFT code, 6 runs (157 atoms): 151 to 435 s each on 8 vCPUs (AMD EPYC, Intel Xeon).", "HSE06 relaxation and single point, in our DFT code (157 atoms): 25 s on one H100.", "the whole cell's rough r²SCAN force constants, by finite differences, in our DFT code, 5 runs (157 atoms): 144 to 162 s each on one H100.", "single points in HSE06, DD-PBE0, HISS, with the search for lower states, in our DFT code, 10 runs (157 atoms): 598 to 1,309 s each on 16 vCPUs (AMD EPYC, Intel Xeon).", "HSE06 saddle search and single point, in our DFT code, 5 runs (157 atoms): 634 to 2,046 s each on 16 vCPUs (AMD EPYC, Intel Xeon).", "HSE06 relaxation and single point, in our DFT code, 5 runs (157 atoms): 508 to 1,459 s each on 16 vCPUs (AMD EPYC, Intel Xeon).", "the whole cell's rough r²SCAN force constants, by finite differences, in our DFT code, 3 runs (157 atoms): 2,448 to 3,088 s each on 16 vCPUs (AMD EPYC)."]}